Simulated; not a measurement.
{"formula": "NaSO2", "space_group": "P2/c", "property": "Bader charges", "method": {"name": "r²SCAN, with Bader's analysis of the density", "program": "our DFT code", "known_error": "In our tests on over 100 crystals, our DFT code's and VASP's mean charges of an element differed by 0.01 e in the median, and by about 0.3 e at most, in perchlorates, where our DFT code's match a calculation with all the electrons."}, "notes": ["A Bader charge is not an oxidation state: in a salt it's usually smaller, and in an alloy it also counts how the atoms share the space.", "Our own script averages the atoms' charges, and gives any maximum of the density on a bond between two like atoms of a non-metal or metalloid to those atoms.", "The remaining notes are on the crystal's structure and ground state.", "The gap in r²SCAN is typically 20 to 30% too narrow, by our tests."], "structure": {"cell": {"a": 6.414, "b": 6.438, "c": 6.588, "beta": 119.54}, "sites": [["Na", "4g", 0.237, 0.1506, 0.0212], ["S", "4g", 0.3073, 0.3474, 0.5705], ["O", "4g", 0.1801, 0.1895, 0.6428], ["O", "4g", 0.3833, 0.2414, 0.413]], "relaxed_in": "r²SCAN", "starting_structure": "a measured one from the Crystallography Open Database"}, "values": {"mean_charges_e": {"Na": 0.9, "S": 1.87, "O": -1.38}, "mean_basin_volumes_Å3": {"Na": 8.6, "S": 16.2, "O": 17.2}}, "ground_state": {"method": "r²SCAN", "program": "our DFT code", "energy_above_hull_meV_per_atom": 185, "magnetic_order": "none"}, "run_times": {"this_property": ["Our DFT code, r²SCAN single point with Bader charges (16 atoms, 180 k-points): 10 s on 16 vCPUs (AMD EPYC)."]}}